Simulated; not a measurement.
{"formula": "Rb2CoF6", "space_group": "Fm-3m", "property": "dielectric response", "method": {"name": "r²SCAN+U (U = 2.3 eV on Co) finite displacements for the vibrations and the Born charges, by forces and Berry phases, and HSE06 perturbation theory for the electronic permittivity, at 0 K, in its magnetic order and averaged over that order's domains", "program": "dft", "known_error": "In our tests of this method on magnetic insulators in which HSE06 gave a value, most of them with a U, the electronic permittivity was typically 5% from the measured one (12 crystals, whose mean errors reached 10%), and the static one typically 7% (15, many measured at room temperature, whose mean errors reached 21%)."}, "notes": ["Perturbation theory here doesn't take r²SCAN with spin, so the electronic permittivity is HSE06's, on the same structure.", "The indices and the reflectance, at normal incidence, hold well below the gap and above the vibrations, and the polarisability is by Clausius and Mossotti's relation.", "Tensors have x along a and y in the plane of a and b, and a Born tensor is that of the atom at its site's listed position, with a row for each direction of the field.", "The listed frequencies are harmonic, at Γ and transverse, with each degenerate set given once. Stability away from Γ wasn't calculated.", "The remaining notes are on the crystal's structure and ground state.", "In our tests on five chlorides and bromides, the gap in r²SCAN with a U was up to 1.5 eV too narrow. We have tested no fluoride, whose gap may be several eV too narrow.", "r²SCAN+U can choose the wrong magnetic order, or give one to a crystal that really has none.", "With a U, an order of the d orbitals can distort a crystal far more than it really does."], "caution": "Some of these results are doubtful; see the notes after them.", "values": {"static_permittivity": 4.66, "electronic_permittivity": 2.19, "ionic_permittivity": 2.47, "refractive_index": 1.48, "principal_refractive_indices": [1.479, 1.479, 1.479], "birefringence": 0.0, "reflectance_below_the_gap": 0.037, "electronic_polarisability_Å3_per_formula_unit": 10.1, "static_permittivity_tensor": [[4.66, 0, 0], [0, 4.66, 0], [0, 0, 4.66]], "electronic_permittivity_tensor": [[2.19, 0, 0], [0, 2.19, 0], [0, 0, 2.19]], "born_charges_e": [{"site": "Rb", "mean": 1.22}, {"site": "Co", "mean": 2.55}, {"site": "F", "mean": -0.83, "tensor": [[-1.36, 0, 0], [0, -0.57, 0], [0, 0, -0.57]]}], "infrared_active_frequencies_cm-1": [103, 343, 634], "permittivity_that_each_adds": [2.16, 0.05, 0.26], "other_optical_frequencies_cm-1": [85, 91, 247, 301, 469, 575], "highest_polar_longitudinal_frequency_cm-1": 672}, "structure": {"cell": {"a": 8.422}, "sites": [["Rb", "8c", 0.25, 0.25, 0.25], ["Co", "4a", 0, 0, 0], ["F", "24e", 0.2125, 0, 0]], "relaxed_in": "r²SCAN+U (U = 2.3 eV on Co)", "starting_structure": "a calculated one from the Materials Project"}, "ground_state": {"method": "r²SCAN+U", "program": "dft", "energy_above_hull_meV_per_atom": 0, "magnetic_order": "ferromagnetic", "kind_of_order_is_decided_in_this_method": false}, "notes_on_the_results": {"notes": ["Those differ slightly, which adds to the error of any difference between the runs, and can by itself fail a check.", "Of the 2.47 that the ions add to the mean permittivity, 2.16 comes from the vibration at 103 cm⁻¹ (kinetic energy 50% Rb, 32% F and 18% Co) and 0.26 from that at 634 cm⁻¹ (54% F and 46% Co). The polar vibrations' mean frequency, weighted by what each adds and taken over inverse squares, is 110 cm⁻¹.", "The lowest optical vibration's kinetic energy is 100% Rb, and the highest one's 54% F and 46% Co.", "The structure's symmetry forbids piezoelectricity.", "For comparison, the crystal was relaxed again and calculated wholly in PBEsol, with a U of 3.32 eV on Co. Its volume there is 0.4% larger. Its gap on the k-mesh is then 1.70 eV. That gives a mean electronic permittivity of 2.32 and a static one of 5.53, with the lowest vibration at 75 cm⁻¹. That relaxation, and any run in PBEsol with phonons or Berry phases, count in this record's times, but not in its values.", "The remaining notes are on the crystal's structure and ground state.", "The crystal's relaxation began in space group I4/mmm with 9 atoms in the primitive cell, and ended within 0.03 Å of the higher symmetry of space group Fm-3m.", "The magnetic order is undecided, since the lowest states are too close to rank with confidence."]}, "run_times": {"this_property": ["r²SCAN+U finite-difference Γ-point phonons with their ground state (9 atoms, 5×5×5 k-mesh, spin-polarised): 55 s on 16 vCPUs (AMD EPYC).", "r²SCAN+U single point with Berry-phase polarisation, 6 runs (9 atoms, 5×5×5 k-mesh, spin-polarised): 10 to 24 s each on 4 vCPUs (AMD EPYC), summing to 2.1 min.", "r²SCAN+U single point with Berry-phase polarisation, 2 runs (9 atoms, 5×5×5 k-mesh, spin-polarised): 11 to 15 s each on 16 vCPUs (AMD EPYC).", "HSE06 single point (9 atoms, 3×3×3 k-mesh, spin-polarised): 27 s on 16 vCPUs (AMD EPYC).", "HSE06 DFPT permittivity and Born charges with their ground state (9 atoms, 3×3×3 k-mesh, further k-points of its own for the field's response, spin-polarised): 1.9 min on 16 vCPUs (AMD EPYC).", "PBEsol+U single point (9 atoms, 4×4×4 k-mesh, spin-polarised): 6 s on 4 vCPUs (AMD EPYC).", "PBEsol+U search for the lowest filling of the orbitals, 2 runs (9 atoms, 16 k-points, spin-polarised, light settings): 4 to 35 s each on 4 vCPUs (AMD EPYC).", "PBEsol+U single point, 5 runs (9 atoms, spin-polarised): from 7 s (48 k-points, light settings) to 11 s (4×4×4 k-mesh) on 4 vCPUs (AMD EPYC), summing to 47 s.", "PBEsol+U relaxation (9 atoms, 4×4×4 k-mesh, spin-polarised, 6 steps): 23 s on 4 vCPUs (AMD EPYC).", "PBEsol+U relaxation (9 atoms, 294 k-points, spin-polarised, 2 steps): 13 s on 16 vCPUs (AMD EPYC).", "PBEsol+U single point with band energies, 2 runs (9 atoms, 294 k-points, spin-polarised): 10 s (bands at 58 k-points) and 32 s (bands at 136 k-points) on 16 vCPUs (AMD EPYC).", "PBEsol+U DFPT Γ-point phonons, permittivity and Born charges with their ground state (9 atoms, 105 k-points, further k-points of its own for the field's response, spin-polarised): 2.0 min on 16 vCPUs (AMD EPYC).", "Together these used 2.0 vCPU-hours."]}}